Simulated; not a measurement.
{"film": "TiSi", "face": "TiSi(210)", "precursor": "Ti(N(CH3)2)3Cp", "co_reactants": ["Si2Cl6", "H2"], "abbreviations": {"CpH": "cyclopentadiene, C5H6", "Cp": "cyclopentadienyl, C5H5"}, "about": "A calculated cycle of thermal atomic layer deposition (ALD), in growth on one face of the film itself, so it says nothing of nucleation on another material. Its values are calculated, and use a measurement only where they say so. The precursor and the process may never have been tried, and volatility wasn't calculated. * marks an adsorbed species, (g) a gas and (s) a solid. Formulas show which atoms are joined, and no multiple bonds.", "caveat": "In rev-vdW-DF2's tests of this slab with Cl, CO and an adatom, a finer k-mesh than the energies' moved an energy of adsorption by up to 0.005 eV (0.3%), a wider cell (where the site was the same) by 0.006 eV (0.4%), and more held layers by 0.03 eV (1.6%), where the percentages are of those energies' mean size.", "series": ["Thermal ALD on TiSi(210) with Si2Cl6 and then H2, in which the metal's precursor changes", "Thermal ALD on TiSi(210) from Ti(N(CH3)2)3Cp, in which the co-reactant changes", "Thermal ALD from Ti(N(CH3)2)3Cp and Si2Cl6 and then H2, in which the film or its face changes"], "conditions": "Ti(N(CH3)2)3Cp at 10 Pa for 2 s, then Si2Cl6 at 100 Pa for 10 s, then H2 at 100 Pa for 10 s, each followed by 5 s in vacuum.", "method": {"slab": "The slab was cut from the crystal at rev-vdW-DF2's lattice (a = 6.520, b = 3.632, c = 4.994 Å), and is 8.2 Å thick, with its lowest 56% of atoms held and Si outermost. In rev-vdW-DF2 it had the lowest surface energy of 38 endings of 9 low-index faces that aren't polar, each in its smallest cell, at chemical potentials midway between those of the film's equilibria with its two neighbouring solids.", "dft": "Plane-wave PAW DFT in our DFT code. Each adsorbed fragment and each step was calculated alone on a slab about 11 to 14 Å wide. Learned potentials proposed poses and paths, and rev-vdW-DF2 gave the structures and the adsorbates' harmonic vibrations. r²SCAN+rVV10, optB88-vdW and RPBE are single points on those. optB88-vdW is close kin to rev-vdW-DF2, so their agreement shows little. RPBE has no dispersion, and can leave a molecule unbound on those structures, which acts as a false barrier to its landing, so its kinetics means little for bulky precursors.", "network": "The steps were listed by rule: the loss of each ligand, the scissions of small fragments, chosen transfers of H and of ligands, and the ways to volatile products. A step outside that list may be faster. A metal complex or silane that any of our cycles doses is taken only in the pose in which it lands, even where a step makes it on the face. Some have a form that is lower by 0.2 to about 2 eV, so such a step can be far too slow. A larger ligand breaks down only by the one or two routes that a rough search with the learned potential PET-MAD found easiest, and takes H in one order. That choice matters: for one Ru precursor, adding other cycles' carbon fragments cut the growth 7 to 600 times, and the precursor's own deposition thousands of times.", "rates": "Harmonic transition-state theory, on the adsorbates' own modes less a saddle's lowest, with those under 50 cm⁻¹ raised to that, and ideal gases with their full entropy. There's no tunnelling, and equivalent paths count once. Diffusion and a molecule's landing in its adsorbed state are assumed to have no barrier. An atom joins or leaves a solid, with no barrier, as a bare adatom. On a flat face a lone one usually lies well above the solid, so the last ligand may leave more easily at a real step or island. A metal atom can also do so with one of the face's O, as at a kink, and in a further run with one halogen. Either can give etching, which may or may not be real. Where DFT's layers of a compound film's own elements, or of Al or Zn, gather into islands, atoms also pass straight between those and the solids, which can speed etching as well as growth, though a step's values are a lone adatom's. Other atoms first have to leave theirs.", "simulation": "Our own mean-field rate equations, with 15 sites a nm² and nothing fitted to measurements, ran from the clean face for up to 100 cycles. Residues can go on building up for thousands, so even a growth that isn't marked as still changing may later fall, or stop. By-products never return, one with a metal, Si or B but no C or H leaves no faster than its vapour pressure in that functional allows (where it isn't also a reactant, and the calculated solids and 100 Pa of O2 can make it up; RPBE's is often many powers of ten above the others', and can give false etching), and the face keeps its structure. In a cycle, residues stay on top and block the face, and a solid that their chemical potentials favour is only noted. The precursor was also run by itself, on the steps that all its cycles on this face share, and once more with its metal's carbides, nitrides, oxides and phosphides free to grow and one atomic layer of the film within reach. Any carbon of its own can also become graphite, with no barrier, in a third such run, and in no other. In those three its own O, and its N except on a nitride, are crowded as its other fragments are. No other solid has a surface of its own, so the model can miss the growth of an oxide that ends a real window. The cycles ended sooner only where they repeated exactly, or were very slow to integrate. Any others are marked as still changing if their deposit varied by over 5% plus 0.005 atoms a nm² in the last 30, unless they swing. A swing's mean can depend on the time steps. The metal and each calculated compound of the film's two elements can grow, with no barrier to nucleation or to mixing, though a bare metal atom reaches a compound only through its pure solid, and one atomic layer of the earlier film can react in each cycle, or in the whole of a reactant's run by itself. Many windows rest on that depth. Si or B that nothing takes up stays adsorbed, so its dose limits itself by assumption. Bare foreign adatoms that are under 1e-20 a site name no solid, unless the face also holds islands of them, or bare carbon chains.", "crowding": "A fragment's binding weakens as in DFT's layers of it, or of one with the same two or more atoms other than H, and steeply beyond the densest, which a small cell can make too sharp for a large ligand. Any other, and NH3, is raised by the layer's spreading pressure times its van der Waals footprint, and if it's volatile by at most its binding. Any attraction in DFT's layers is left out, unless single atoms gather into islands. A gas with a calculated vapour pressure counts as volatile above 1e-4 Pa, a sharp switch that can itself start or stop the growth. Only this cycle's own layers lend their curves, so another cycle on this face may crowd the same fragment differently. A molecule that may lie on top of the layer takes almost no room, so one that evaporates slowly can pile up past a layer. A metal complex's saddle is raised as its reactants are, and any other by the mean of its two sides. There are no hydrogen bonds between unlike species, so NH3 and H2O are hindered too much. In 5678 of our rev-vdW-DF2 calculations of a fragment or a saddle in a layer of another, made after this rule was chosen, the mean rise was 0.52 eV, and 0.80 eV by this rule, whose mean error was 0.50 eV (77% of the rises' mean size). 40% of those layers were of O, CO, Cl or F, and 75% on pure metals. A full layer can jam, since a step's products need their whole size in it, which can give a false lack of growth. Growth can be very sensitive to those sizes: making one residue 7% smaller cut one cycle's a hundredfold, and giving fragments that differ only in H their own sizes, in place of one, moved some onsets by over 200 K, in several functionals alike. The model also assumes that H crowds only H, that bare metal atoms crowd only each other, that a co-reactant's own O, N, halogen, Si, B, Al or Zn species crowd only each other (but for O beside a halide or oxide precursor), and that all the rest crowd each other. In DFT's layers those groups do crowd each other. The assumption stands in for a real layer's defects and for reactions on top of it, so the groups' amounts can add up to more than a real face holds. One further run has a single group. Where a layer was calculated in two cells, and its lone fragment binds more strongly in the wider one than in the narrower, that gain is left out, as is any smaller repulsion."}, "checks_against_measurements": ["This model missed our pass mark against published processes (70% of each outcome right, and temperatures within 50 K, better than guessing their median and 75% in order). So did an earlier version, whose cases guided its changes. It ran at its own doses, on flat faces, and is fitted to no case, but wasn't built blind to any. Growth counted, self-limited or not, at any temperature that the paper tried, unless one foreign solid stayed favoured. The figures are rev-vdW-DF2's. Its new cases are too few for a pass. Of 6 processes that grew the metal, it grew it in 3, but all of those are just old cases with one more dose. In 6 that grew an oxide or a nitride, it grew no metal, but nothing else either. For 7 precursors, its temperatures of decomposition were a mean 219 K from the published ones (42% of the absolute temperature; +162 K with its sign), or 120 K (23%; +40 K) if their carbon can become graphite, against 85 K for guessing their median. Many of the published ones are only upper bounds, and one is disputed. On the old cases, which are no test of the changes, it grew the metal in 19 of the 24 that did (RPBE in 4, and rev-vdW-DF2 in 2 if every adsorbate crowds every other), and wrongly in 3 of the 11 that didn't. It was off by 78 K (16%; +58 K) in 18 lowest reported temperatures of growth, against 47 K for guessing, and by 267 K (50%; +255 K) in 8 of decomposition, or 126 K (24%; +37 K) with graphite, against 86 K. Temperatures outside 50 to 650 °C count as those ends, and without graphite 9 of the 15 precursors didn't decompose below 650 °C. Most of the processes that grew the metal burn the ligands of Ru, Rh or Ir, and none confirms the model's growth from a chloride, or of a silicide or an aluminide.", "The model also missed our pass mark on published processes for Co, Cu, Ni, Pt, W and four nitrides, with no silicide or aluminide among them. They were listed beforehand, but the model was then changed after runs on closely related cycles, and a few weren't calculated. In rev-vdW-DF2 it grew the metal in 13 of 15 that did (7 if every adsorbate crowds every other, and 4 in RPBE), though two of those were only a Cu precursor's own decomposition. The count stayed at 13 until more of nitrogen's steps were added, which made it 14, but that came after these results had been seen, so the gain is no test. It grew the metal in just 2 of 12 more that had been set aside as poorer tests. It grew a conducting nitride in 2 of 10 that did, and only from 450 °C. Of 28 that gave an oxide, another nitride or nothing, it wrongly grew the conductor in 11 (4 with that crowding), and nothing in 14. With O₂ or O₃ as the only co-reactant, all 12 processes of Co, Cu, Ni and W really gave oxides, but it gave the metal in 7. It was off by a mean 122 K (23% of the absolute temperature; +89 K with its sign) in 11 lowest reported temperatures of growth, most of all on the nitrides, against 79 K for guessing their median. In 11 temperatures of decomposition, many only bounds and none on Cu or Ni, it was off by 264 K (51%; +264 K), or 135 K (26%; +84 K) with graphite, against 66 K. Those figures count as 650 °C the 2 that didn't grow below that, and the 7 that didn't decompose (1 with graphite).", "Against the tabulated enthalpies of 26 whole reactions of 12 precursors (halides, carbonyls and RuO₄), for each molecule of precursor, the mean absolute error was 1.57 eV (47% of the mean size) in rev-vdW-DF2, 1.59 (47%) in r²SCAN+rVV10, 1.94 (57%) in optB88-vdW and 1.76 (52%) in RPBE. Every one was too far uphill in every method, so the methods' spread doesn't show this error. VASP repeated three of them in all but RPBE, and was a further 0.05 to 0.36 eV uphill (2% to 13% of the error). In rev-vdW-DF2, 93 differences between them of over 0.3 eV (5.1 on average) were 15% off, and 95% had the right sign. So rev-vdW-DF2 missed our pass mark (0.5 eV and 15%). For 3 that burn two precursors' ligands, the mean absolute error was 5.53 eV (8.9% of the mean size) in rev-vdW-DF2, 4.46 (7.1%) in r²SCAN+rVV10, 5.67 (9.1%) in optB88-vdW and 4.88 (7.8%) in RPBE. So rev-vdW-DF2 missed our pass mark (the same).", "Against 15 barriers of small molecules on Ru, Rh, Ir and NiAl, derived from measurements (three are those of functionals that match molecular beams, one of them RPBE), the mean absolute error was 0.41 eV (46% of the mean size) in rev-vdW-DF2, 0.50 (55%) in r²SCAN+rVV10, 0.35 (39%) in optB88-vdW and 0.16 (18%) in RPBE. On average rev-vdW-DF2 put the 7 from the gas 0.56 eV (77%) too low, the 5 splittings on the surface 0.29 eV (31%) too low and the 3 recombinations 0.28 eV (22%) too high. In rev-vdW-DF2, 29 differences between them of over 0.2 eV (0.87 on average) were 58% off, and 86% had the right sign. So rev-vdW-DF2 missed our pass mark (0.2 eV and 25%, with differences under 50% off and 85% right in sign). RPBE met it. Trends between faces are barely tested. No measured case had a halogen, a precursor or a large ligand, or was on Mo or a silicide.", "Against 9 binding energies of H, O and small molecules on Ru, Rh and Ir, derived from measurements, the mean absolute error was 0.33 eV (29% of the mean size) in rev-vdW-DF2, 0.49 (43%) in r²SCAN+rVV10, 0.33 (29%) in optB88-vdW and 0.29 (25%) in RPBE. In rev-vdW-DF2, all of them were too strong. RPBE's error is mostly that of NH₃ and two alkanes, which it binds too weakly or not at all. In rev-vdW-DF2, 7 differences between them of over 0.2 eV (0.61 on average) were 25% off, and 100% had the right sign. So rev-vdW-DF2 missed our pass mark (0.2 eV and 25%, with differences under 50% off and 85% right in sign). Trends between faces are barely tested. No measured case had a halogen, a precursor or a large ligand, or was on Mo or a compound."], "this_network": {"fragments": 113, "steps": {"with a saddle": 162, "with an estimated top": 7, "dropped, since a fragment of theirs falls apart by itself": 1}, "layers": 20}, "how_steps_are_given": "Each functional's list is the reaction energy and the barrier (electronic, in eV), and log10 of the rate constant per second at 200, 300 and 400 °C. All are for the bare face, and count from reactants that lie apart, so crowding changes them. A rate is the constant times each reactant's coverage, and a landing's is for one site at its dose's pressure. The bonds and the prefactor are rev-vdW-DF2's, and the prefactor goes with the electronic barrier at 300 °C. The lists of fastest steps rank only scissions, chosen transfers and desorption, and not additions or most other reverse steps, which may be faster.", "cycle": {"simulation": "rev-vdW-DF2's at 400 °C", "outcome": "no growth of TiSi, with solid TiN favoured", "route": "A closed route for one unit of film, which doesn't run at any useful rate. It's pieced together from the commonest steps in any of that simulation's cycles, with a preference for taking up a co-reactant and for ordinary by-products. On balance this route takes up no H2.", "net": {"reaction": "Ti(N(CH3)2)3Cp(g) + 1/2 Si2Cl6(g) → TiSi(s) + 4 C2H4(g) + 3 HCN(g) + 1/2 H2(g) + 3 HCl(g)", "electronic energy, and free energy at 200, 300 and 400 °C with each gas at 1 bar, in eV": {"rev-vdW-DF2": [10.3, 2.85, 1.49, 0.14], "r²SCAN+rVV10": [11.18, 3.73, 2.37, 1.02], "optB88-vdW": [10.37, 2.92, 1.56, 0.21], "RPBE": [8.0, 0.54, -0.82, -2.17]}, "agreement": "The functionals disagree on the sign at 300 °C, where they differ by up to 3.19 eV, or 204% of its mean size.", "by_other_methods": {"about": "Enthalpy at 298 K, partly from measurement. The gases and the solid's free atoms are in each method, in Gaussians, with rev-vdW-DF2's vibrations. The atoms condense by their elements' measured enthalpies of sublimation (CRC Handbook, 2000), and a compound forms from its elements in rev-vdW-DF2. It has no spin–orbit coupling, whose lowering of a heavy atom would put deposition further downhill. No rate or simulation uses it. Against the tabulated enthalpies of 12 reductions of gaseous halides and oxides by H₂, the mean absolute error was 0.46 eV (20% of the mean size) in ωB97M-V, 0.55 (23%) in ωB97M(2) and 0.35 (15%) in CCSD(T). So ωB97M-V missed our pass mark (0.5 eV and 15%). On the 26 reactions by which the slabs' methods were checked, the mean absolute error was 0.72 eV (21% of the mean size) in ωB97M-V, 0.85 (25%) in ωB97M(2) and 0.32 (9.4%) in CCSD(T). On the 3 that burn ligands, the mean absolute error was 1.68 eV (2.7% of the mean size) in ωB97M-V, 1.68 (2.7%) in ωB97M(2) and 0.32 (2.1%) in CCSD(T) (on the 1 that gave a value). No scored case had Rh or Ir.", "enthalpy_at_25_°C_eV": {"CCSD(T)": 8.36, "ωB97M-V": 8.18, "ωB97M(2)": 8.47}}}, "doses": [{"dose": "Ti(N(CH3)2)3Cp", "sum": "4 TiSi(s) + Ti(N(CH3)2)3Cp(g) → Ti5Si4(s) + 3 HCN(g) + 10 H2(g) + 4 C2*", "steps": [{"step": "Ti(N(CH3)2)3Cp(g) → Ti(N(CH3)2)3(Cp)*", "rev-vdW-DF2": [-1.19, 0.0, 3.7, 3.7, 3.6], "r²SCAN+rVV10": [-1.27, 0.0, 3.7, 3.7, 3.6], "optB88-vdW": [-1.34, 0.0, 3.7, 3.7, 3.6], "RPBE": [0.47, 0.47, -8.3, -7.3, -6.5]}, {"step": "Ti(N(CH3)2)3(Cp)* → Ti(cyclo[CCHCHCHCH])(N(CH3)2)3* + H*", "rev-vdW-DF2": [-1.15, 0.47, 9.0, 9.6, 10.0], "r²SCAN+rVV10": [-1.1, 0.65, 7.0, 8.0, 8.6], "optB88-vdW": [-0.99, 0.58, 7.9, 8.7, 9.2], "RPBE": [-0.08, 1.29, 0.2, 2.3, 3.9], "bonds_at_the_saddle": "C–H 1.50 Å", "log10_prefactor": 13.7}, {"step": "Ti(cyclo[CCHCHCHCH])(N(CH3)2)3* → Ti(N(CH3)2)3* + cyclo[CCHCHCHCH]*", "rev-vdW-DF2": [-0.54, 0.95, 1.9, 3.7, 4.9], "r²SCAN+rVV10": [-0.56, 0.99, 1.5, 3.3, 4.6], "optB88-vdW": [-0.51, 0.95, 1.9, 3.7, 4.9], "RPBE": [-0.48, 0.86, 2.8, 4.4, 5.6], "bonds_at_the_saddle": "Ti–C 3.54 Å", "log10_prefactor": 12.0}, {"step": "Ti(N(CH3)2)3* → Ti(N(CH3)2)2* + N(CH3)2*", "rev-vdW-DF2": [0.4, 0.94, 4.4, 6.2, 7.4], "r²SCAN+rVV10": [0.5, 0.96, 4.3, 6.0, 7.3], "optB88-vdW": [0.51, 0.92, 4.6, 6.3, 7.5], "RPBE": [0.48, 0.66, 7.4, 8.6, 9.5], "bonds_at_the_saddle": "Ti–N 3.58 Å", "log10_prefactor": 14.5}, {"step": "Ti(N(CH3)2)2* → Ti(CH3NCH2)(N(CH3)2)* + H*", "rev-vdW-DF2": [0.11, 0.67, 7.0, 8.0, 8.8], "r²SCAN+rVV10": [0.1, 0.73, 6.3, 7.5, 8.3], "optB88-vdW": [0.11, 0.69, 6.7, 7.8, 8.6], "RPBE": [0.21, 0.76, 6.0, 7.2, 8.0], "bonds_at_the_saddle": "C–H 1.65 Å", "log10_prefactor": 13.9}, {"step": "Ti(CH3NCH2)(N(CH3)2)* → Ti(N(CH3)2)* + CH3NCH2*", "rev-vdW-DF2": [1.0, 1.34, -1.3, 1.2, 3.0], "r²SCAN+rVV10": [1.05, 1.42, -2.2, 0.4, 2.3], "optB88-vdW": [1.09, 1.32, -1.2, 1.3, 3.1], "RPBE": [1.13, 1.26, -0.5, 1.9, 3.5], "bonds_at_the_saddle": "Ti–N 3.58 Å", "log10_prefactor": 13.0}, {"step": "cyclo[CCHCHCHCH]* → CHCHCHCHC*", "rev-vdW-DF2": [0.34, 1.72, -4.0, -0.9, 1.2], "r²SCAN+rVV10": [0.31, 1.78, -4.6, -1.4, 0.8], "optB88-vdW": [0.35, 1.73, -4.1, -1.0, 1.2], "RPBE": [0.53, 1.82, -5.0, -1.8, 0.5], "bonds_at_the_saddle": "C–C 2.02 Å", "log10_prefactor": 14.2}, {"step": "CHCHCHCHC* → CHCHCHC* + CH*", "rev-vdW-DF2": [0.0, 1.21, 1.0, 3.2, 4.7], "r²SCAN+rVV10": [-0.05, 1.23, 0.8, 3.0, 4.5], "optB88-vdW": [0.01, 1.23, 0.8, 2.9, 4.5], "RPBE": [0.06, 1.28, 0.2, 2.5, 4.1], "bonds_at_the_saddle": "C–C 2.21 Å", "log10_prefactor": 13.8}, {"step": "Ti(N(CH3)2)* → Ti(CH3NCH2)* + H*", "rev-vdW-DF2": [0.21, 0.72, 5.8, 6.9, 7.6], "r²SCAN+rVV10": [0.34, 0.87, 4.3, 5.6, 6.6], "optB88-vdW": [0.29, 0.84, 4.6, 5.8, 6.8], "RPBE": [0.39, 0.89, 4.0, 5.4, 6.4], "bonds_at_the_saddle": "C–H 1.53 Å", "log10_prefactor": 13.2}, {"step": "Ti(CH3NCH2)* → Ti* + CH3NCH2*", "rev-vdW-DF2": [0.77, 1.25, 0.2, 2.4, 4.0], "r²SCAN+rVV10": [0.71, 1.2, 0.6, 2.8, 4.4], "optB88-vdW": [0.83, 1.24, 0.2, 2.5, 4.1], "RPBE": [0.93, 1.32, -0.6, 1.8, 3.5], "bonds_at_the_saddle": "Ti–N 3.20 Å", "log10_prefactor": 13.4}, {"step": "CHCHCHC* → CHCHC* + CH*", "rev-vdW-DF2": [0.58, 1.67, -3.8, -0.8, 1.3], "r²SCAN+rVV10": [0.54, 1.78, -5.0, -1.8, 0.5], "optB88-vdW": [0.54, 1.62, -3.3, -0.4, 1.7], "RPBE": [0.61, 1.73, -4.4, -1.3, 0.9], "bonds_at_the_saddle": "C–C 2.14 Å", "log10_prefactor": 13.9}, {"step": "N(CH3)2* → CH3NCH2* + H*", "rev-vdW-DF2": [0.1, 0.96, 4.1, 5.6, 6.7], "r²SCAN+rVV10": [0.16, 1.05, 3.1, 4.8, 6.0], "optB88-vdW": [0.2, 1.04, 3.2, 4.9, 6.1], "RPBE": [0.38, 1.08, 2.8, 4.5, 5.8], "bonds_at_the_saddle": "C–H 1.74 Å", "log10_prefactor": 14.1}, {"step": "CH3NCH2* → CH3NCH* + H*", "times": "3", "rev-vdW-DF2": [0.25, 0.74, 6.5, 7.7, 8.5], "r²SCAN+rVV10": [0.25, 0.79, 5.9, 7.2, 8.1], "optB88-vdW": [0.21, 0.77, 6.1, 7.4, 8.2], "RPBE": [0.33, 0.79, 5.9, 7.2, 8.1], "bonds_at_the_saddle": "C–H 1.62 Å", "log10_prefactor": 14.1}, {"step": "CH3NCH* → CH3N* + CH*", "times": "3", "rev-vdW-DF2": [-0.82, 0.83, 5.3, 6.7, 7.8], "r²SCAN+rVV10": [-0.94, 0.84, 5.2, 6.6, 7.7], "optB88-vdW": [-0.85, 0.86, 4.9, 6.4, 7.5], "RPBE": [-0.77, 0.94, 4.1, 5.7, 6.9], "bonds_at_the_saddle": "C–N 1.86 Å", "log10_prefactor": 14.0}, {"step": "CHCHC* → CHC* + CH*", "rev-vdW-DF2": [0.64, 1.4, -0.9, 1.6, 3.3], "r²SCAN+rVV10": [0.58, 1.43, -1.3, 1.3, 3.1], "optB88-vdW": [0.61, 1.38, -0.8, 1.7, 3.4], "RPBE": [0.66, 1.38, -0.8, 1.7, 3.4], "bonds_at_the_saddle": "C–C 2.10 Å", "log10_prefactor": 13.9}, {"step": "CH3N* → CH2N* + H*", "times": "3", "rev-vdW-DF2": [0.53, 0.76, 5.7, 6.9, 7.7], "r²SCAN+rVV10": [0.58, 0.83, 5.0, 6.3, 7.2], "optB88-vdW": [0.56, 0.83, 5.0, 6.3, 7.2], "RPBE": [0.72, 0.91, 4.2, 5.6, 6.7], "bonds_at_the_saddle": "C–H 1.82 Å", "log10_prefactor": 13.6}, {"step": "CH2N* → HCN* + H*", "times": "3", "rev-vdW-DF2": [0.5, 1.3, 0.5, 2.7, 4.2], "r²SCAN+rVV10": [0.51, 1.4, -0.6, 1.8, 3.5], "optB88-vdW": [0.59, 1.4, -0.6, 1.8, 3.4], "RPBE": [0.67, 1.41, -0.7, 1.7, 3.4], "bonds_at_the_saddle": "C–H 1.58 Å", "log10_prefactor": 14.1}, {"step": "HCN* → HCN(g)", "times": "3", "rev-vdW-DF2": [1.82, 1.82, -1.8, 1.5, 3.8], "r²SCAN+rVV10": [1.92, 1.92, -2.9, 0.6, 3.0], "optB88-vdW": [1.73, 1.73, -0.8, 2.3, 4.5], "RPBE": [0.95, 0.95, 7.5, 9.2, 10.4], "log10_prefactor": 17.5}, {"step": "Ti* → Ti(s)", "reaction_energy_eV": {"rev-vdW-DF2": -1.12, "r²SCAN+rVV10": -0.99, "optB88-vdW": -1.12, "RPBE": -1.08}}, {"step": "CHC* → C2* + H*", "times": "7", "rev-vdW-DF2": [0.46, 1.13, 2.4, 4.3, 5.6], "r²SCAN+rVV10": [0.48, 1.2, 1.7, 3.7, 5.1], "optB88-vdW": [0.48, 1.19, 1.8, 3.8, 5.2], "RPBE": [0.57, 1.21, 1.5, 3.5, 5.0], "bonds_at_the_saddle": "C–H 1.52 Å", "log10_prefactor": 14.2}, {"step": "C2* → 2 C*", "times": "3", "note": "Its top isn't a converged saddle, but is held where a learned potential's was.", "rev-vdW-DF2": [0.84, 1.54, -2.5, 0.3, 2.2], "r²SCAN+rVV10": [1.05, 1.76, -4.9, -1.7, 0.6], "optB88-vdW": [0.7, 1.42, -1.2, 1.3, 3.1], "RPBE": [1.04, 1.62, -3.4, -0.4, 1.6], "log10_prefactor": 13.8}, {"step": "CH* + C* → CHC*", "times": "6", "rev-vdW-DF2": [-0.58, 0.5, 8.0, 8.8, 9.5], "r²SCAN+rVV10": [-0.63, 0.67, 6.1, 7.3, 8.2], "optB88-vdW": [-0.47, 0.52, 7.8, 8.7, 9.3], "RPBE": [-0.68, 0.53, 7.6, 8.5, 9.2], "bonds_at_the_saddle": "C–C 2.27 Å", "log10_prefactor": 13.2}, {"step": "2 H* → H2*", "times": "10", "rev-vdW-DF2": [0.11, 0.74, 6.3, 7.6, 8.5], "r²SCAN+rVV10": [0.14, 0.79, 5.8, 7.2, 8.2], "optB88-vdW": [0.07, 0.74, 6.3, 7.6, 8.6], "RPBE": [-0.01, 0.69, 6.8, 8.0, 8.9], "bonds_at_the_saddle": "H–H 1.36 Å", "log10_prefactor": 14.1}, {"step": "H2* → H2(g)", "times": "10", "rev-vdW-DF2": [0.38, 0.38, 11.3, 11.9, 12.2], "r²SCAN+rVV10": [0.42, 0.42, 10.9, 11.5, 12.0], "optB88-vdW": [0.36, 0.36, 11.6, 12.1, 12.4], "RPBE": [0.17, 0.17, 13.0, 13.1, 13.1], "log10_prefactor": 15.2}, {"step": "5 TiSi(s) → Ti5Si4(s) + Si*", "times": "4/5", "reaction_energy_eV": {"rev-vdW-DF2": 0.77, "r²SCAN+rVV10": 0.93, "optB88-vdW": 0.72, "RPBE": 0.78}}, {"step": "5/4 Ti(s) + Si* → 1/4 Ti5Si4(s)", "times": "4/5", "reaction_energy_eV": {"rev-vdW-DF2": -2.01, "r²SCAN+rVV10": -2.22, "optB88-vdW": -1.98, "RPBE": -2.0}}]}, {"dose": "Si2Cl6", "sum": "Ti5Si4(s) + 1/2 Si2Cl6(g) → 5 TiSi(s) + 3 Cl*", "steps": [{"step": "Si2Cl6(g) → Si2Cl6*", "times": "1/2", "rev-vdW-DF2": [-0.99, 0.0, 4.7, 4.7, 4.6], "r²SCAN+rVV10": [-0.99, 0.0, 4.7, 4.7, 4.6], "optB88-vdW": [-1.11, 0.0, 4.7, 4.7, 4.6], "RPBE": [0.55, 0.55, -6.2, -4.9, -4.0]}, {"step": "Si2Cl6* → SiCl2SiCl3* + Cl*", "times": "1/2", "note": "Its top is the highest of several saddles.", "rev-vdW-DF2": [-1.82, 0.07, 11.7, 11.8, 11.9], "r²SCAN+rVV10": [-1.7, 0.18, 10.5, 10.8, 11.0], "optB88-vdW": [-1.79, 0.1, 11.4, 11.5, 11.6], "RPBE": [-1.58, 0.27, 9.5, 10.0, 10.4], "bonds_at_the_saddle": "Si–Cl 2.29 Å", "log10_prefactor": 12.4}, {"step": "SiCl2SiCl3* → SiCl3* + SiCl2*", "times": "1/2", "rev-vdW-DF2": [-0.59, 0.53, 6.8, 7.8, 8.5], "r²SCAN+rVV10": [-0.41, 0.63, 5.8, 6.9, 7.7], "optB88-vdW": [-0.5, 0.65, 5.6, 6.8, 7.6], "RPBE": [-0.27, 0.91, 2.9, 4.5, 5.7], "bonds_at_the_saddle": "Si–Si 3.47 Å", "log10_prefactor": 12.5}, {"step": "SiCl3* → SiCl2* + Cl*", "times": "1/2", "rev-vdW-DF2": [-0.13, 0.12, 11.6, 11.8, 12.0], "r²SCAN+rVV10": [-0.04, 0.17, 11.1, 11.4, 11.6], "optB88-vdW": [-0.14, 0.1, 11.8, 12.0, 12.1], "RPBE": [-0.04, 0.12, 11.6, 11.8, 12.0], "bonds_at_the_saddle": "Si–Cl 2.85 Å", "log10_prefactor": 12.9}, {"step": "SiCl2* → SiCl* + Cl*", "rev-vdW-DF2": [0.0, 0.14, 11.4, 11.7, 11.8], "r²SCAN+rVV10": [0.02, 0.24, 10.4, 10.8, 11.1], "optB88-vdW": [-0.06, 0.11, 11.8, 12.0, 12.1], "RPBE": [-0.08, 0.17, 11.1, 11.4, 11.6], "bonds_at_the_saddle": "Cl–Si 2.88 Å", "log10_prefactor": 12.9}, {"step": "SiCl* → Cl* + Si*", "rev-vdW-DF2": [-0.25, 0.12, 11.6, 11.8, 12.0], "r²SCAN+rVV10": [-0.33, 0.16, 11.2, 11.5, 11.7], "optB88-vdW": [-0.25, 0.14, 11.4, 11.7, 11.8], "RPBE": [-0.32, 0.16, 11.2, 11.5, 11.7], "bonds_at_the_saddle": "Si–Cl 2.63 Å", "log10_prefactor": 12.9}, {"step": "Ti5Si4(s) + Si* → 5 TiSi(s)", "reaction_energy_eV": {"rev-vdW-DF2": -0.77, "r²SCAN+rVV10": -0.93, "optB88-vdW": -0.72, "RPBE": -0.78}}]}, {"dose": "H2", "sum": "19/2 H2(g) + 4 C2* + 3 Cl* → 4 C2H4(g) + 3 HCl(g)", "steps": [{"step": "H2(g) → H2*", "times": "19/2", "rev-vdW-DF2": [-0.38, 0.0, 5.8, 5.7, 5.7], "r²SCAN+rVV10": [-0.42, 0.0, 5.8, 5.7, 5.7], "optB88-vdW": [-0.36, 0.0, 5.8, 5.7, 5.7], "RPBE": [-0.17, 0.0, 5.1, 5.0, 5.0]}, {"step": "H2* → 2 H*", "times": "19/2", "rev-vdW-DF2": [-0.11, 0.64, 7.4, 8.4, 9.1], "r²SCAN+rVV10": [-0.14, 0.65, 7.3, 8.3, 9.0], "optB88-vdW": [-0.07, 0.67, 7.1, 8.1, 8.8], "RPBE": [0.01, 0.71, 6.7, 7.8, 8.6], "bonds_at_the_saddle": "H–H 1.36 Å", "log10_prefactor": 14.0}, {"step": "C2* + H* → CHC*", "times": "4", "rev-vdW-DF2": [-0.46, 0.67, 6.3, 7.5, 8.4], "r²SCAN+rVV10": [-0.48, 0.72, 5.8, 7.1, 8.0], "optB88-vdW": [-0.48, 0.71, 5.9, 7.2, 8.1], "RPBE": [-0.57, 0.64, 6.6, 7.7, 8.6], "bonds_at_the_saddle": "C–H 1.52 Å", "log10_prefactor": 13.4}, {"step": "CHC* + H* → CH2C*", "times": "4", "rev-vdW-DF2": [-0.31, 0.71, 5.9, 7.3, 8.2], "r²SCAN+rVV10": [-0.31, 0.75, 5.5, 6.9, 7.9], "optB88-vdW": [-0.38, 0.73, 5.8, 7.1, 8.1], "RPBE": [-0.53, 0.65, 6.6, 7.9, 8.7], "bonds_at_the_saddle": "C–H 1.56 Å", "log10_prefactor": 13.5}, {"step": "CH2C* + H* → CH2CH*", "times": "4", "rev-vdW-DF2": [-0.3, 0.55, 7.5, 8.6, 9.3], "r²SCAN+rVV10": [-0.34, 0.6, 7.0, 8.1, 8.9], "optB88-vdW": [-0.31, 0.57, 7.3, 8.4, 9.1], "RPBE": [-0.37, 0.52, 7.9, 8.8, 9.5], "bonds_at_the_saddle": "C–H 1.73 Å", "log10_prefactor": 13.4}, {"step": "CH2CH* + H* → C2H4*", "times": "4", "rev-vdW-DF2": [0.16, 0.96, 2.6, 4.5, 5.8], "r²SCAN+rVV10": [0.15, 1.01, 2.2, 4.1, 5.5], "optB88-vdW": [0.14, 0.97, 2.6, 4.4, 5.7], "RPBE": [0.02, 0.85, 3.9, 5.5, 6.7], "bonds_at_the_saddle": "C–H 1.48 Å", "log10_prefactor": 13.0}, {"step": "C2H4* → C2H4(g)", "times": "4", "rev-vdW-DF2": [0.77, 0.77, 8.7, 10.0, 11.0], "r²SCAN+rVV10": [0.85, 0.85, 7.8, 9.3, 10.4], "optB88-vdW": [0.72, 0.72, 9.2, 10.5, 11.4], "RPBE": [0.0, 0.0, 13.0, 13.1, 13.1], "log10_prefactor": 16.8}, {"step": "Cl* + H* → HCl*", "times": "3", "rev-vdW-DF2": [1.24, 1.25, 0.2, 2.6, 4.3], "r²SCAN+rVV10": [1.26, 1.26, 0.0, 2.5, 4.2], "optB88-vdW": [1.28, 1.29, -0.3, 2.2, 4.0], "RPBE": [1.12, 1.13, 1.5, 3.7, 5.2], "bonds_at_the_saddle": "Cl–H 1.31 Å", "log10_prefactor": 13.6}, {"step": "HCl* → HCl(g)", "times": "3", "rev-vdW-DF2": [0.47, 0.47, 9.9, 10.6, 11.1], "r²SCAN+rVV10": [0.51, 0.51, 9.5, 10.3, 10.8], "optB88-vdW": [0.49, 0.49, 9.7, 10.5, 11.0], "RPBE": [0.07, 0.07, 13.0, 13.1, 13.1], "log10_prefactor": 14.8}]}]}, "competing_reactions": {"fastest_steps_of_each_reactant_and_ligand": {"Ti(N(CH3)2)3(Cp)*": [{"step": "Ti(N(CH3)2)3(Cp)* → Ti(cyclo[CCHCHCHCH])(N(CH3)2)3* + H*", "values": "as above"}, {"step": "Ti(N(CH3)2)3(Cp)* → Ti(N(CH3)2)3Cp(g)", "rev-vdW-DF2": [1.19, 1.19, 7.4, 9.5, 10.9], "r²SCAN+rVV10": [1.27, 1.27, 6.5, 8.7, 10.3], "optB88-vdW": [1.34, 1.34, 5.8, 8.1, 9.8], "RPBE": [-0.47, 0.0, 13.0, 13.1, 13.1], "log10_prefactor": 19.9}, {"step": "Ti(N(CH3)2)3(Cp)* → Ti(N(CH3)2)3* + (Cp)*", "rev-vdW-DF2": [-1.64, 0.66, 5.4, 6.6, 7.5], "r²SCAN+rVV10": [-1.59, 0.75, 4.5, 5.9, 6.9], "optB88-vdW": [-1.54, 0.66, 5.4, 6.6, 7.5], "RPBE": [-0.86, 1.24, -0.8, 1.6, 3.2], "bonds_at_the_saddle": "Ti–C 2.48 Å", "log10_prefactor": 12.4}], "Si2Cl6*": [{"step": "Si2Cl6* → SiCl2SiCl3* + Cl*", "values": "as above"}, {"step": "Si2Cl6* → 2 SiCl3*", "note": "Its top is the highest of several saddles.", "rev-vdW-DF2": [-2.28, 0.38, 8.9, 9.6, 10.1], "r²SCAN+rVV10": [-2.06, 0.68, 5.7, 7.0, 7.8], "optB88-vdW": [-2.16, 0.39, 8.8, 9.5, 10.0], "RPBE": [-1.8, 0.71, 5.4, 6.7, 7.6], "bonds_at_the_saddle": "Si–Si 2.74 Å", "log10_prefactor": 13.0}, {"step": "Si2Cl6* → Si2Cl6(g)", "rev-vdW-DF2": [0.99, 0.99, 7.4, 9.1, 10.2], "r²SCAN+rVV10": [0.99, 0.99, 7.5, 9.1, 10.2], "optB88-vdW": [1.11, 1.11, 6.2, 8.1, 9.3], "RPBE": [-0.55, 0.0, 13.0, 13.1, 13.1], "log10_prefactor": 17.8}], "H2*": [{"step": "H2* → H2(g)", "values": "as above"}, {"step": "H2* → 2 H*", "values": "as above"}], "N(CH3)2*": [{"step": "N(CH3)2* → CH3NCH2* + H*", "values": "as above"}], "(Cp)*": [{"step": "(Cp)* → cyclo[CCHCHCHCH]* + H*", "rev-vdW-DF2": [-0.05, 1.41, -0.4, 1.9, 3.5], "r²SCAN+rVV10": [-0.07, 1.51, -1.5, 1.0, 2.7], "optB88-vdW": [0.05, 1.56, -2.0, 0.5, 2.4], "RPBE": [0.29, 1.73, -3.8, -0.9, 1.1], "bonds_at_the_saddle": "C–H 1.61 Å", "log10_prefactor": 14.3}]}, "the_precursor_alone": {"about": "One dose and purge of the precursor on the clean face at 400 °C, in rev-vdW-DF2's simulation.", "gases_given_off_less_taken_up_per_nm2": {"H2(g)": 6.8, "Ti(N(CH3)2)3Cp(g)": -0.64, "HCN(g)": 0.076, "CH3NCH2(g)": 0.024, "HN(CH3)2(g)": 0.015}, "left_on_each_nm2": {"C2*": 2.9, "N*": 1.8, "CHCHCHC*": 0.2, "Si*": 0.14, "CHCHC*": 0.13}, "one_of_its_routes": "4 TiSi(s) + Ti(N(CH3)2)3Cp(g) → Ti5Si4(s) + CHCHCHC* + 10 H2(g) + 7/2 C2* + 3 N*", "steps": [{"step": "Ti(N(CH3)2)3Cp(g) → Ti(N(CH3)2)3(Cp)*", "values": "as above"}, {"step": "Ti(N(CH3)2)3(Cp)* → Ti(cyclo[CCHCHCHCH])(N(CH3)2)3* + H*", "values": "as above"}, {"step": "Ti(cyclo[CCHCHCHCH])(N(CH3)2)3* → Ti(N(CH3)2)3* + cyclo[CCHCHCHCH]*", "values": "as above"}, {"step": "Ti(N(CH3)2)3* → Ti(N(CH3)2)2* + N(CH3)2*", "values": "as above"}, {"step": "Ti(N(CH3)2)2* → Ti(CH3NCH2)(N(CH3)2)* + H*", "values": "as above"}, {"step": "Ti(CH3NCH2)(N(CH3)2)* → Ti(N(CH3)2)* + CH3NCH2*", "values": "as above"}, {"step": "cyclo[CCHCHCHCH]* → CHCHCHCHC*", "values": "as above"}, {"step": "CHCHCHCHC* → CHCHCHC* + CH*", "values": "as above"}, {"step": "Ti(N(CH3)2)* → Ti(CH3NCH2)* + H*", "values": "as above"}, {"step": "Ti(CH3NCH2)* → Ti* + CH3NCH2*", "values": "as above"}, {"step": "N(CH3)2* → CH3NCH2* + H*", "values": "as above"}, {"step": "CH3NCH2* → CH3NCH* + H*", "times": "3", "values": "as above"}, {"step": "CH3NCH* → CH3N* + CH*", "times": "3", "values": "as above"}, {"step": "CH3N* → CH2N* + H*", "times": "3", "values": "as above"}, {"step": "CH2N* → HCN* + H*", "times": "3", "values": "as above"}, {"step": "HCN* → CH* + N*", "times": "3", "rev-vdW-DF2": [-0.57, 0.91, 4.1, 5.7, 6.8], "r²SCAN+rVV10": [-0.67, 0.95, 3.6, 5.3, 6.5], "optB88-vdW": [-0.67, 0.87, 4.4, 6.0, 7.0], "RPBE": [-0.58, 0.9, 4.1, 5.7, 6.9], "bonds_at_the_saddle": "C–N 1.95 Å", "log10_prefactor": 13.6}, {"step": "Ti* → Ti(s)", "values": "as above"}, {"step": "2 H* → H2*", "times": "10", "values": "as above"}, {"step": "H2* → H2(g)", "times": "10", "values": "as above"}, {"step": "5 TiSi(s) → Ti5Si4(s) + Si*", "times": "4/5", "values": "as above"}, {"step": "1/2 Ti(s) + Si* → 1/2 TiSi2(s)", "times": "2", "reaction_energy_eV": {"rev-vdW-DF2": -1.04, "r²SCAN+rVV10": -1.15, "optB88-vdW": -0.98, "RPBE": -1.05}}, {"step": "5/6 TiSi2(s) → 1/6 Ti5Si4(s) + Si*", "times": "6/5", "reaction_energy_eV": {"rev-vdW-DF2": 0.4, "r²SCAN+rVV10": 0.43, "optB88-vdW": 0.32, "RPBE": 0.41}}, {"step": "CHC* → C2* + H*", "times": "7", "values": "as above"}, {"step": "C2* → 2 C*", "times": "7/2", "values": "as above"}, {"step": "CH* + C* → CHC*", "times": "7", "values": "as above"}]}, "by_thermodynamics": {"about": "Each reactant's most favourable overall reaction by itself or with the film, whatever its rate, among the calculated solids and this network's gases, by rev-vdW-DF2's free energy at 300 °C.", "Ti(N(CH3)2)3Cp": {"reaction": "26 TiSi(s) + Ti(N(CH3)2)3Cp(g) → 13 TiSi2(s) + 11 TiC(s) + 3 TiN(s) + 23/2 H2(g)", "electronic energy, and free energy at 200, 300 and 400 °C with each gas at 1 bar, in eV": {"rev-vdW-DF2": [-9.34, -17.86, -19.06, -20.28], "r²SCAN+rVV10": [-8.44, -16.96, -18.16, -19.38], "optB88-vdW": [-9.02, -17.53, -18.74, -19.95], "RPBE": [-3.68, -12.2, -13.4, -14.62]}, "agreement": "The functionals agree on the sign at 300 °C, where they differ by up to 5.66 eV, or 33% of its mean size."}, "Si2Cl6": {"reaction": "5 TiSi(s) + Si2Cl6(g) → 7/2 TiSi2(s) + 3/2 TiCl4(g)", "electronic energy, and free energy at 200, 300 and 400 °C with each gas at 1 bar, in eV": {"rev-vdW-DF2": [-0.95, -1.47, -1.56, -1.65], "r²SCAN+rVV10": [-0.62, -1.13, -1.23, -1.32], "optB88-vdW": [-0.66, -1.17, -1.27, -1.36], "RPBE": [-1.03, -1.54, -1.64, -1.73]}, "agreement": "The functionals agree on the sign at 300 °C, where they differ by up to 0.41 eV, or 29% of its mean size."}, "H2": "none"}, "decomposition_in_the_gas": {"method": "Single points in Gaussian bases in our DFT code, on PBE0-D3(BJ) structures, for the single steps that a search with the learned potential OrbMol-v2 found likeliest. Saddles have transition-state theory's rates, and bonds that break without one a ceiling, from rejoining at every collision. The rates are for 10 Pa of the vapour in 100 Pa of N2, and are forward ones alone, so less is lost where the products rejoin. Surfaces, chains and routes of several steps aren't counted, and can be far faster. Against 5 measured rates of silanes' and aluminium alkyls' eliminations at high pressure, the rates were off by a mean factor of 18.1 in ωB97M-V, 19.8 in PBE0-D3(BJ) and 86.0 in r²SCAN-D4. As free-energy barriers, in ωB97M-V, 8 differences between them of over 0.2 eV (0.68 on average) were 29% off, and 100% had the right sign. So ωB97M-V missed our pass mark (tenfold, with differences under 50% off and 85% right in sign). No transition metal's rate was checked, nor the slowing at low pressure. These rates aren't in the simulation.", "Ti(N(CH3)2)3Cp": {"fastest_at_400_°C": "Ti(N(CH3)2)3Cp → Ti(CH3NCH2)(N(CH3)2)Cp + HN(CH3)2", "log10 of the calculated channels' forward rate per second at 200, 300 and 400 °C": {"ωB97M-V": [-1.6, 0.9, 2.6], "PBE0-D3(BJ)": [-0.1, 2.1, 3.7], "r²SCAN-D4": [-0.2, 2.0, 3.6], "ωB97M(2)": [-1.1, 1.2, 2.9], "CCSD(T)": [-1.4, 1.0, 2.8]}}, "Si2Cl6": {"fastest_at_400_°C": "Si2Cl6 → SiCl4 + SiCl2", "log10 of the calculated channels' forward rate per second at 200, 300 and 400 °C": {"ωB97M-V": [-7.2, -3.5, -1.0], "PBE0-D3(BJ)": [-7.7, -3.9, -1.3], "r²SCAN-D4": [-7.7, -4.0, -1.3], "ωB97M(2)": [-8.3, -4.4, -1.7], "CCSD(T)": [-8.8, -4.8, -2.1]}}, "H2": {"fastest_at_400_°C": "H2 → 2 H", "log10 of a ceiling on the calculated channels' forward rate per second at 200, 300 and 400 °C": {"ωB97M-V": [-39.8, -31.6, -25.8], "PBE0-D3(BJ)": [-38.0, -30.1, -24.5], "r²SCAN-D4": [-39.4, -31.3, -25.6], "ωB97M(2)": [-39.8, -31.6, -25.8], "CCSD(T)": [-40.2, -31.9, -26.1]}}}}, "simulated_growth": {"about": "Simulated every 25 °C. Growth is the metal's atoms a nm² in the last cycle, and counts from 0.15. It's unlimited, as in chemical vapour deposition, if it's over 30 or if a dose of the precursor by itself still deposits over a quarter as much after 200 to 1,900 s of it, on the shared steps, which lack any traps or routes that this cycle's add. That deposit may then still be changing, by tenfold or more. What one reactant deposits otherwise is named at about that share, and etching is a net loss of the metal. Such rates assume an endless supply of gas. Self-limited growth needn't be saturated, since the cycle may clear the residues that stop a reactant by itself. A window is where growth is self-limited, the metal's share of the deposit is within 9 at.% of the film's, the precursor doesn't go on depositing with its residues, and no foreign solid is named. One is named only if it's favoured at the end of every dose (in unlimited growth, of the precursor's), among the elements and the incomplete set of compounds, nearly all binary, that were calculated. The face also has to hold over one atom a nm² of each of its foreign elements, even if only in whole ligands, so a solid may be favoured within a window too. Of several, the one that gains most for each of its atoms is named, though another may be more stable. All four functionals put every checked deposition from a halide, a carbonyl or RuO4 too far uphill, by about half of its enthalpy's mean size, so a lack of growth, or etching, may be false even where they agree.", "doubt": "The precursor's carbon has no sink in the model's main runs, so any that stays shuts the face, and limits the growth by assumption. A lack of deposition by the precursor alone, or a window's upper end, is therefore no sign that it's stable. In the other limit, if its carbon can also become graphite with no barrier, which may be too easy, the precursor alone first goes on depositing at 400 °C in rev-vdW-DF2. Only bare C atoms and chains become graphite, so any other fragments can jam the face, and delay that by over 100 K. At 350 to 375 °C in optB88-vdW the cycles don't settle, but swing, and their mean is given. Such swings need the model's uniform layer, and may not be real. Up to 400 °C the film is etched as TiCl4 in only some functionals (400 °C in optB88-vdW), so that may be their error. In rev-vdW-DF2 at 325 °C a dose converts or removes nearly all of the main solid in the one layer within reach, so with a deeper reach it might go on.", "rev-vdW-DF2": {"outcomes": {"50 to 150 °C": "no growth of TiSi, with solid TiN favoured", "175 to 200 °C": "no growth of TiSi, with solid SiC favoured", "225 to 300 °C": "no growth of TiSi, with solid TiN favoured", "325 °C": "no growth of TiSi, with solid TiN favoured; a dose converts or removes nearly all of the main solid within reach, so the amounts may depend on that assumed depth", "350 to 400 °C": "no growth of TiSi, with solid TiN favoured", "425 to 475 °C": "etching, with solid TiN favoured", "500 °C": "etching", "525 to 650 °C": "etching; a dose converts or removes nearly all of the main solid within reach, so the amounts may depend on that assumed depth"}, "°C": [100, 150, 200, 250, 300, 350, 400], "Ti in a cycle": [0, 0, 0, 0.0063, 0.022, 0.014, -0.023], "Si in a cycle": [0, 0.014, 0, 0.015, 0.045, 0.014, -0.023], "Ti from the precursor alone, with no sink for its carbon": [0, 0, 0.0082, 0, 0, 0, 0], "Ti from the precursor alone, if its residues can form solids, and its carbon graphite, with no barrier": [0, 0, 0.012, 0.024, 0.072, 0.084, 0.17], "still_changing_in_the_last_cycle": "150 and 275 to 350 °C", "C left in broken ligands by its first dose": [7.8, 9.0, 8.7, 9.1, 7.9, 7.9, 6.9], "at_400_°C_where_the_cycles_give_no_growth": {"left_on_each_nm2": {"N*": 4.0, "Si*": 0.12, "C2*": 0.068, "Cl*": 0.057}}}, "r²SCAN+rVV10": {"outcomes": {"50 °C": "no growth of TiSi, with solid TiN favoured", "75 °C": "no growth of TiSi, with solid SiC favoured", "100 to 200 °C": "no growth of TiSi, with solid TiN favoured", "225 to 400 °C": "no growth of TiSi, with solid Si3N4 favoured", "425 to 450 °C": "no growth of TiSi, with solid TiN favoured", "475 to 550 °C": "etching, with solid TiN favoured", "575 to 650 °C": "etching; a dose converts or removes nearly all of the main solid within reach, so the amounts may depend on that assumed depth"}, "°C": [100, 150, 200, 250, 300, 350, 400], "Ti in a cycle": [0, 0, 0, 0, 0.007, 0.0059, 0.013], "Si in a cycle": [0, 0.0089, 0.087, 0.019, 0.018, 0.013, 0.032], "Ti from the precursor alone, with no sink for its carbon": [0, 0, 0.015, 0, 0, 0, 0], "Ti from the precursor alone, if its residues can form solids, and its carbon graphite, with no barrier": [0, 0, 0.015, 0.0086, 0.024, 0.023, 0.019], "still_changing_in_the_last_cycle": "175 to 400 °C", "C left in broken ligands by its first dose": [6.7, 7.0, 8.7, 7.8, 8.0, 7.8, 7.2], "at_400_°C_where_the_cycles_give_no_growth": {"left_on_each_nm2": {"Si*": 13, "N*": 5.2}, "most_limiting_step": "Ti(N(CH3)2)3(Cp)* → Ti(cyclo[CCHCHCHCH])(N(CH3)2)3* + H*, in the dose and purge of Ti(N(CH3)2)3Cp. Its barrier on the bare face is 0.65 eV. Made ten times faster both ways, it raises the growth a few cycles later from 0.013 to 0.074, the most of 43 tried that pile up no residue. Over the last 20 of 200 more cycles the mean growth is 0.073 with that haste, and 0.011 without."}}, "optB88-vdW": {"outcomes": {"50 to 75 °C": "no growth of TiSi, with solid SiC favoured", "100 to 150 °C": "no growth of TiSi, with solid TiN favoured", "175 °C": "no growth of TiSi, with solid TiC favoured", "200 °C": "no growth of TiSi, with solid SiC favoured", "225 to 375 °C": "no growth of TiSi, with solid TiN favoured", "400 to 450 °C": "etching, with solid TiN favoured", "475 °C": "etching, with solid TiN favoured; a dose converts or removes nearly all of the main solid within reach, so the amounts may depend on that assumed depth", "500 to 650 °C": "etching; a dose converts or removes nearly all of the main solid within reach, so the amounts may depend on that assumed depth"}, "°C": [100, 150, 200, 250, 300, 350, 400], "Ti in a cycle": [0, 0, 0, 0.0059, 0.008, 0.037, -0.29], "Si in a cycle": [0, 0, 0, 0.006, 0.0078, 0.034, -0.29], "Ti from the precursor alone, with no sink for its carbon": [0, 0, 0.028, 0, 0, 0, 0], "Ti from the precursor alone, if its residues can form solids, and its carbon graphite, with no barrier": [0, 0, 0.029, 0.019, 0.58, 0.49, 0.94], "still_changing_in_the_last_cycle": "325 °C", "where_the_layer_swings_from_cycle_to_cycle_so_that_the_last_ones'_mean_is_given": "350 to 375 °C", "C left in broken ligands by its first dose": [7.9, 8.8, 8.8, 8.9, 9.4, 9.0, 7.4], "at_375_°C_where_the_cycles_give_no_growth": {"left_on_each_nm2": {"N*": 3.7, "Cl*": 1.5, "C2*": 0.5, "Si*": 0.13}}}, "RPBE": {"outcomes": {"50 to 650 °C": "no growth of TiSi"}, "°C": [100, 150, 200, 250, 300, 350, 400], "Ti in a cycle": [0, 0, 0, 0, 0, 0, 0], "Si in a cycle": [0, 0, 0, 0, 0, 0, 0], "Ti from the precursor alone, with no sink for its carbon": [0, 0, 0, 0, 0, 0, 0], "Ti from the precursor alone, if its residues can form solids, and its carbon graphite, with no barrier": [0, 0, 0, 0, 0, 0, 0], "C left in broken ligands by its first dose": [0, 0, 0, 0, 0, 0, 0], "at_400_°C_where_the_cycles_give_no_growth": {"left_on_each_nm2": {"Si*": 0.27}}}, "rev-vdW-DF2, if every adsorbate crowds every other": {"50 to 100 °C": "no growth of TiSi, with solid TiC favoured", "125 to 150 °C": "no growth of TiSi, with solid TiN favoured", "175 to 200 °C": "no growth of TiSi, with solid TiC favoured", "225 to 250 °C": "no growth of TiSi, with solid C favoured", "275 to 325 °C": "no growth of TiSi, with solid TiN favoured", "350 °C": "no growth of TiSi, with solid TiC favoured", "375 to 400 °C": "no growth of TiSi, with solid TiN favoured", "425 °C": "self-limited growth, with solid TiC favoured", "450 °C": "self-limited growth, with solid TiN favoured", "475 °C": "no growth of TiSi, with solid TiC favoured", "500 °C": "etching, with solid TiC favoured", "525 to 625 °C": "etching", "650 °C": "no growth of TiSi"}, "rev-vdW-DF2, if a metal atom can join or leave the film with one halogen, as at a kink": {"50 to 150 °C": "no growth of TiSi, with solid TiN favoured", "175 to 200 °C": "no growth of TiSi, with solid SiC favoured", "225 to 325 °C": "no growth of TiSi, with solid TiN favoured", "350 to 450 °C": "etching, with solid TiN favoured", "475 °C": "etching, with solid C favoured", "500 to 525 °C": "etching", "550 to 650 °C": "etching; a dose converts or removes nearly all of the main solid within reach, so the amounts may depend on that assumed depth"}}, "one_simulated_cycle": {"about": "Cycle 90 of rev-vdW-DF2's simulation at 400 °C, on each nm². Only the largest amounts are given.", "doses": [{"dose": "Ti(N(CH3)2)3Cp", "gases_given_off_less_taken_up": {"H2(g)": 0.31, "Ti(N(CH3)2)3Cp(g)": -0.031, "HCN(g)": 0.031, "CH3NCH2(g)": 0.013}, "left_after_its_purge": {"N*": 4.0, "C2*": 0.21, "Si*": 0.12, "Cl*": 0.057}, "change_in_solids": {"TiSi(s)": -0.11, "Ti5Si4(s)": 0.028}}, {"dose": "Si2Cl6", "gases_given_off_less_taken_up": {"SiCl2(g)": 5.1, "Si2Cl6(g)": -2.5, "TiCl4(g)": 0.054}, "left_after_its_purge": {"Cl*": 4.8, "N*": 4.0, "C2*": 0.21}, "change_in_solids": {"TiSi(s)": 0.6, "Ti5Si4(s)": -0.13}}, {"dose": "H2", "gases_given_off_less_taken_up": {"HCl(g)": 4.8, "H2(g)": -2.8, "CH4(g)": 0.17, "HCN(g)": 0.046, "C2H4(g)": 0.031}, "left_after_its_purge": {"N*": 4.0, "Si*": 0.12, "C2*": 0.068, "Cl*": 0.057}, "change_in_solids": {"TiSi(s)": -0.51, "Ti5Si4(s)": 0.1}}]}, "simulated_window_up_to_400_°C": {"rev-vdW-DF2": "none", "r²SCAN+rVV10": "none", "optB88-vdW": "none", "RPBE": "none", "agreement": "No functional has one.", "rev-vdW-DF2, if every adsorbate crowds every other": "none", "rev-vdW-DF2, if a metal atom can join or leave the film with one halogen, as at a kink": "none"}}